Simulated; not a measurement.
{"material": "amorphous SiO₂/largely crystalline HfO₂ with an oxide layer of 50% Ge and 50% Ho", "family": "dipole layers between amorphous silica and largely crystalline hafnia", "design": {"dopant": "Ho", "codopant": "Ge", "share": 50}, "added_cations_1e14_per_cm2": {"Ge": 3.63, "Ho": 3.63}, "method": "Learned potentials made this structure. NEP89 quenched the two films, and PET-MAD relaxed them, and then, with every mass set to 25 u, melted the middle of the stack at 5000 K, held it at 3200 K for 4.5 ps, cooled it to 1400 K in 9 ps and then to 100 K, and relaxed it. r²SCAN in our DFT code at 500 eV (PAW, Γ point, dipole correction) then relaxed it for up to 12 steps, towards 0.12 eV/Å. Atoms tagged 0 stayed where the potentials put them, and those tagged 2 moved as one body. The undoped stacks' and crystalline oxides' values were calculated beforehand in our DFT code, with the same PAW files. A threshold shift is the vacuum step of a blank, which is the same stack with a layer of HfO₂, less this stack's. The learned potential is poor for open 4f shells, so it melted Y in place of Ho, and only the DFT relaxation tells the two apart. There Ho is trivalent, with its 4f electrons held in the core, so their levels are left out of the gap.", "check_against_measurements": "This method missed its check: for six elements, differences between mean shifts were 0.32 V off, where 0.25 was allowed and predicting no change gives 0.44. That supports a large change's direction, and not its size. The other quantities are unchecked. No measured shift was compared for Ge. No measured shift was compared for Ho.", "limits": "There is no silicon channel, gate metal or fixed charge, and the layer was put at the interface by hand. The potentials have no explicit long-range electrostatics. PET-MAD's energies favour large dipoles more than r²SCAN's do, so it probably exaggerates differences between layers. The slab's free faces can set its gap. The melt's height is fixed by an assumed volume for each oxide, which the added thickness mostly repeats.", "note": "This is one small glass. Its step scatters from glass to glass by 0.6 to 1.2 V, depending on the layer, so only the mean of many is a prediction. A state's shares are as our DFT code divides it among the atoms, and another division would give other shares.", "caution": "Some of these results are doubtful; see the notes after them.", "zero_of_the_shifts": "The blank only adds HfO₂ to HfO₂, which should shift nothing, yet its vacuum step lies 0.26 ± 0.05 V from that of the stack with no layer, for an unknown cause. So the zero of these shifts is unsure by about that much, and those from the blank were mostly more negative than the measured ones. This layer's mean shift is negative from the blank and positive from the stack with no layer, so the calculation doesn't show which way it moves a threshold.", "threshold_shift_of_all_cells_V": {"mean": -0.225, "standard_error": 0.069, "cells": 126, "mean_from_the_stack_with_no_layer": 0.033}, "r2SCAN": {"vacuum_step_hafnia_less_silica_eV": -0.701, "slab_gap_eV": 3.662, "highest_filled_state_shares": {"O": 0.96, "Si": 0.0, "Hf": 0.04, "Ge": 0.0, "Ho": 0.0}, "lowest_empty_state_shares": {"O": 0.57, "Si": 0.01, "Hf": 0.1, "Ge": 0.31, "Ho": 0.02}, "threshold_shift_V": -0.891, "largest_force_left_eV_per_angstrom": 0.078, "dopants": {"Ge": {"effective_coordination_number": 3.92, "oxygen_bond_angstrom": 1.763, "share_of_its_oxygens_on_Si": 0.0, "share_of_its_oxygens_on_Hf": 0.8}, "Ho": {"effective_coordination_number": 5.86, "oxygen_bond_angstrom": 2.292, "share_of_its_oxygens_on_Si": 0.22, "share_of_its_oxygens_on_Hf": 0.78}}, "Si_O_Si_bridges": 44, "oxygens_on_one_Si": 8, "O_O_bonds": 0}, "structure_from_the_learned_potentials": {"cell_angstrom": [10.5, 10.5, 29.0], "elements": "O O O Si O Si O Si O O O Si Si O Si O Si O O Si O O O Si Si O O O Si Si O Si O Si O Si O Si O Si O O Si O Si O O O O Si O O O O O O O O O O Si O Si O Si O O O O O Si O O O O O Hf O Hf Hf Hf Hf O O O O Hf O O Hf O O Hf O O Hf O O Hf O O O Hf O O O O Hf O Hf Hf O O O Hf O Hf O Hf O Hf O O Hf O O O O O O O O O O Hf Hf O Hf O Hf O O Hf O O Ge O O O Ho O Ge O Ho Ge Ho O O O Ho O O Ge O O O", "tags": "0001011001011100000101101101110001101010100110110100101011000011010100011111211122112121222222122211211121212212221112121112222121121121221221121111111111111111111111", "positions_angstrom": [[5.747, 2.725, 7.572], [1.735, 3.892, 5.603], [0.318, 4.396, 7.749], [6.449, 2.824, 9.046], [6.294, 5.914, 7.432], [2.983, 7.006, 13.059], [1.817, 4.137, 10.018], [0.259, 4.372, 6.122], [9.318, 0.576, 5.341], [8.62, 4.582, 12.652], [5.131, 6.697, 5.336], [0.28, 8.176, 11.899], [0.669, 4.97, 9.189], [3.18, 3.212, 12.045], [8.843, 1.992, 6.001], [10.344, 5.91, 5.719], [7.461, 5.685, 8.534], [9.013, 8.357, 5.981], [1.593, 8.544, 7.705], [6.926, 8.209, 10.385], [6.5, 4.325, 5.381], [5.581, 8.846, 9.76], [10.066, 9.398, 12.558], [5.953, 2.95, 5.982], [1.598, 7.97, 9.212], [6.785, 7.767, 11.922], [3.918, 0.04, 8.568], [9.86, 4.964, 10.178], [9.827, 5.219, 11.797], [4.234, 8.945, 8.917], [9.634, 3.344, 5.512], [9.035, 6.769, 6.183], [1.346, 0.962, 8.374], [2.11, 4.384, 11.586], [4.986, 1.753, 12.736], [6.416, 5.857, 5.802], [0.552, 8.466, 10.323], [2.049, 9.017, 6.223], [7.153, 1.421, 9.418], [10.226, 0.905, 8.404], [7.253, 6.742, 9.739], [4.352, 7.884, 7.674], [3.193, 3.701, 6.331], [1.347, 6.402, 9.017], [5.834, 8.032, 13.19], [0.735, 9.336, 5.365], [3.036, 8.362, 9.84], [4.282, 7.878, 12.705], [9.304, 1.963, 7.57], [4.9, 3.106, 11.838], [8.743, 6.346, 7.756], [9.842, 10.011, 7.678], [0.638, 4.306, 12.335], [4.4, 3.028, 5.418], [7.956, 9.465, 10.262], [3.531, 5.275, 6.812], [5.356, 3.097, 10.272], [2.798, 5.781, 11.984], [7.236, 1.981, 5.666], [2.794, 10.474, 6.33], [9.833, 9.723, 6.078], [7.792, 6.409, 5.228], [8.131, 0.583, 10.45], [5.541, 4.378, 12.592], [3.943, 6.858, 6.438], [9.664, 0.944, 9.935], [7.516, 4.09, 8.851], [1.624, 7.906, 12.879], [2.828, 7.73, 5.625], [3.059, 2.506, 7.453], [2.815, 0.906, 7.683], [7.876, 1.172, 11.939], [9.188, 2.897, 20.161], [2.473, 2.492, 20.006], [3.376, 5.094, 19.613], [5.854, 4.746, 15.739], [0.476, 5.621, 23.342], [4.328, 3.134, 17.794], [0.332, 1.86, 19.576], [2.797, 1.716, 13.791], [2.227, 8.285, 22.237], [7.475, 5.621, 23.342], [0.634, 2.773, 17.91], [5.891, 0.66, 19.048], [7.477, 6.874, 21.758], [2.208, 2.383, 15.541], [9.225, 8.284, 22.24], [5.709, 6.284, 17.972], [7.474, 4.15, 21.954], [5.722, 3.034, 22.244], [0.475, 9.4, 21.954], [9.224, 4.473, 23.769], [7.477, 0.369, 23.348], [7.473, 1.623, 21.766], [10.425, 7.479, 17.73], [0.476, 0.368, 23.348], [5.73, 9.722, 23.769], [2.225, 4.471, 23.772], [7.482, 7.36, 19.48], [3.27, 6.785, 17.411], [7.478, 9.402, 21.951], [3.151, 6.498, 14.612], [5.392, 1.536, 17.28], [0.79, 4.814, 15.837], [5.72, 1.666, 23.72], [2.738, 8.4, 19.944], [2.224, 6.914, 23.71], [10.067, 9.365, 18.574], [5.725, 6.916, 23.712], [3.974, 5.621, 23.34], [6.891, 4.779, 13.958], [3.972, 4.148, 21.952], [9.223, 9.72, 23.772], [9.227, 1.664, 23.72], [4.781, 6.557, 16.051], [9.042, 0.621, 19.086], [3.587, 9.827, 15.862], [2.223, 1.661, 23.723], [7.458, 1.796, 19.647], [5.723, 4.476, 23.766], [6.511, 0.923, 14.015], [8.256, 5.73, 16.212], [4.78, 1.097, 15.285], [2.223, 3.031, 22.247], [0.475, 6.873, 21.757], [3.976, 6.874, 21.756], [2.228, 9.719, 23.767], [7.09, 0.864, 16.174], [9.228, 6.914, 23.714], [9.937, 10.33, 16.681], [1.114, 10.498, 19.24], [0.475, 1.621, 21.765], [9.914, 7.759, 15.153], [7.137, 2.808, 17.906], [9.223, 3.033, 22.246], [3.963, 6.935, 19.38], [3.972, 1.622, 21.765], [5.728, 8.285, 22.238], [9.108, 8.404, 20.084], [3.978, 0.368, 23.347], [3.98, 9.401, 21.953], [5.577, 3.132, 20.153], [7.034, 4.79, 17.534], [0.475, 4.148, 21.955], [3.771, 0.26, 17.633], [0.801, 3.176, 16.246], [6.137, 6.794, 14.224], [7.999, 8.256, 17.658], [4.972, 8.483, 15.974], [1.433, 6.815, 16.209], [0.922, 1.547, 13.287], [8.829, 0.992, 16.017], [8.744, 0.487, 14.318], [9.395, 2.32, 13.153], [3.934, 3.478, 19.47], [3.403, 0.02, 19.773], [7.315, 2.846, 14.171], [5.644, 8.003, 20.051], [9.96, 6.779, 12.031], [0.409, 9.763, 14.468], [8.001, 5.553, 19.06], [1.841, 8.978, 16.055], [9.02, 7.291, 16.563], [2.753, 10.314, 14.051], [9.728, 2.502, 15.603], [6.105, 9.537, 13.675]]}, "structure_after_r2SCAN": {"cell_angstrom": [10.5, 10.5, 29.0], "elements": "O O O Si O Si O Si O O O Si Si O Si O Si O O Si O O O Si Si O O O Si Si O Si O Si O Si O Si O Si O O Si O Si O O O O Si O O O O O O O O O O Si O Si O Si O O O O O Si O O O O O Hf O Hf Hf Hf Hf O O O O Hf O O Hf O O Hf O O Hf O O Hf O O O Hf O O O O Hf O Hf Hf O O O Hf O Hf O Hf O Hf O O Hf O O O O O O O O O O Hf Hf O Hf O Hf O O Hf O O Ge O O O Ho O Ge O Ho Ge Ho O O O Ho O O Ge O O O", "tags": "0001011001011100000101101101110001101010100110110100101011000011010100011111211122112121222222122211211121212212221112121112222121121121221221121111111111111111111111", "positions_angstrom": [[5.747, 2.725, 7.572], [1.735, 3.892, 5.603], [0.318, 4.396, 7.749], [6.457, 2.834, 9.03], [6.294, 5.914, 7.432], [3.072, 7.116, 12.92], [1.881, 4.152, 9.973], [0.259, 4.372, 6.122], [9.318, 0.576, 5.341], [8.757, 4.63, 12.639], [5.131, 6.697, 5.336], [0.317, 8.265, 11.832], [0.702, 4.972, 9.178], [3.288, 3.352, 12.008], [8.843, 1.992, 6.001], [10.344, 5.91, 5.719], [7.461, 5.685, 8.534], [9.013, 8.357, 5.981], [1.593, 8.544, 7.705], [6.968, 8.237, 10.336], [6.5, 4.325, 5.381], [5.61, 8.865, 9.732], [10.134, 9.508, 12.471], [5.953, 2.95, 5.982], [1.619, 7.978, 9.203], [6.888, 7.814, 11.874], [3.918, 0.04, 8.568], [9.909, 4.96, 10.18], [9.936, 5.3, 11.784], [4.25, 8.949, 8.913], [9.634, 3.344, 5.512], [9.035, 6.769, 6.183], [1.346, 0.962, 8.374], [2.224, 4.503, 11.514], [5.063, 1.828, 12.64], [6.416, 5.857, 5.802], [0.552, 8.537, 10.247], [2.049, 9.017, 6.223], [7.151, 1.428, 9.39], [10.226, 0.905, 8.404], [7.263, 6.757, 9.716], [4.352, 7.884, 7.674], [3.193, 3.701, 6.331], [1.362, 6.413, 9.017], [5.916, 8.104, 13.119], [0.735, 9.336, 5.365], [3.057, 8.358, 9.835], [4.371, 8.002, 12.599], [9.304, 1.963, 7.57], [4.987, 3.205, 11.793], [8.743, 6.346, 7.756], [9.842, 10.011, 7.678], [0.79, 4.472, 12.315], [4.4, 3.028, 5.418], [7.99, 9.496, 10.193], [3.531, 5.275, 6.812], [5.365, 3.161, 10.214], [2.932, 5.912, 11.81], [7.236, 1.981, 5.666], [2.794, 10.474, 6.33], [9.833, 9.723, 6.078], [7.792, 6.409, 5.228], [8.143, 0.606, 10.416], [5.682, 4.458, 12.512], [3.943, 6.858, 6.438], [9.677, 0.987, 9.932], [7.516, 4.09, 8.851], [1.696, 7.99, 12.755], [2.828, 7.73, 5.625], [3.059, 2.506, 7.453], [2.815, 0.906, 7.683], [7.881, 1.215, 11.891], [9.348, 2.996, 19.932], [2.626, 2.607, 19.787], [3.518, 5.21, 19.408], [5.932, 4.79, 15.627], [0.64, 5.74, 23.112], [4.465, 3.228, 17.598], [0.505, 1.968, 19.366], [2.883, 1.789, 13.641], [2.391, 8.404, 22.008], [7.638, 5.74, 23.112], [0.751, 2.874, 17.694], [6.016, 0.785, 18.905], [7.64, 6.993, 21.529], [2.329, 2.532, 15.356], [9.389, 8.404, 22.011], [5.822, 6.378, 17.811], [7.637, 4.269, 21.725], [5.886, 3.153, 22.015], [0.638, 9.519, 21.725], [9.387, 4.592, 23.54], [7.64, 0.488, 23.118], [7.637, 1.742, 21.537], [10.528, 7.542, 17.54], [0.639, 0.487, 23.119], [5.894, 9.841, 23.54], [2.389, 4.59, 23.542], [7.637, 7.483, 19.259], [3.352, 6.852, 17.25], [7.642, 9.521, 21.721], [3.23, 6.579, 14.457], [5.524, 1.624, 17.115], [0.85, 4.948, 15.639], [5.884, 1.785, 23.491], [2.891, 8.538, 19.735], [2.387, 7.033, 23.48], [10.28, 9.462, 18.372], [5.889, 7.036, 23.482], [4.138, 5.74, 23.111], [7.027, 4.849, 13.909], [4.135, 4.267, 21.722], [9.387, 9.839, 23.543], [9.39, 1.783, 23.491], [4.865, 6.616, 15.92], [9.216, 0.693, 18.878], [3.69, 9.911, 15.734], [2.386, 1.78, 23.493], [7.654, 1.868, 19.43], [5.886, 4.595, 23.537], [6.622, 0.993, 13.892], [8.332, 5.805, 15.99], [4.89, 1.165, 15.148], [2.387, 3.15, 22.017], [0.638, 6.992, 21.527], [4.139, 6.993, 21.527], [2.391, 9.838, 23.538], [7.22, 0.907, 16.046], [9.391, 7.034, 23.484], [10.087, 10.438, 16.495], [1.3, 10.616, 19.035], [0.639, 1.74, 21.535], [10.052, 7.86, 14.974], [7.304, 2.886, 17.697], [9.387, 3.152, 22.016], [4.11, 7.053, 19.206], [4.136, 1.741, 21.535], [5.892, 8.404, 22.008], [9.266, 8.528, 19.852], [4.141, 0.488, 23.118], [4.143, 9.52, 21.724], [5.743, 3.3, 19.924], [7.151, 4.876, 17.385], [0.639, 4.267, 21.725], [3.919, 0.342, 17.487], [0.906, 3.31, 16.042], [6.198, 6.856, 14.136], [8.101, 8.338, 17.417], [5.044, 8.544, 15.832], [1.544, 6.915, 16.05], [1.012, 1.649, 13.131], [8.95, 1.094, 15.871], [8.858, 0.573, 14.181], [9.476, 2.365, 13.03], [4.088, 3.601, 19.268], [3.568, 0.153, 19.609], [7.417, 2.912, 14.077], [5.799, 8.133, 19.837], [10.0, 6.868, 11.962], [0.522, 9.865, 14.36], [8.158, 5.672, 18.849], [1.938, 9.079, 15.966], [9.134, 7.363, 16.359], [2.806, 10.394, 13.944], [9.846, 2.596, 15.407], [6.212, 9.604, 13.583]]}, "notes_on_the_results": {"known_limit": "Where our DFT code holds a lanthanide's 4f shell in the core, it uses pslibrary's PAW files with an added f projector. That projector was set by agreement with VASP, so a repeat in VASP isn't wholly independent. "}, "run_times": ["melt and quench of 2 cells with the learned potential PET-MAD, 64 runs (166 atoms): 2,345 to 5,804 s each on 4 vCPUs (AMD EPYC, Intel Xeon).", "r²SCAN relaxation in our DFT code, 127 runs (166 atoms): 104 to 1,293 s each on 16 vCPUs (AMD EPYC, Intel Xeon).", "HSE06 single point in our DFT code, 4 runs (166 atoms): 643 to 992 s each on 16 vCPUs (AMD EPYC)."]}